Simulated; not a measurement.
{"formula": "LaSeCl", "space_group": "Pnma", "property": "infrared spectrum", "method": {"name": "r²SCAN+rVV10, from the harmonic vibrations at Γ and the Born charges, with the response to a field in r²SCAN", "program": "dft", "known_error": "In our tests of r²SCAN on 200 measured infrared and Raman lines of 41 crystals, half of the frequencies were within 1.6% and nine in ten within 7%, soft ones worst, but no intensity was compared with a measurement."}, "notes": ["By symmetry, the optical modes are 6Ag + 3B1g + 6B2g + 3B3g, seen in Raman spectra alone; 5B1u + 2B2u + 5B3u, seen in infrared spectra alone; and 3Au, seen in neither.", "Only a few kinds of bond are examined in naming a mode's motion, so it may also stretch others.", "The lines are at their harmonic, transverse frequencies. Stability away from Γ wasn't calculated. Intensities are areas, averaged over directions and for a mole of the formula as it's written. A relative one has the largest as 100, and is null where symmetry forbids the line. Brackets give the direction of the field that is absorbed. Only the main shares of the kinetic energy are given.", "The remaining notes are on the crystal's structure and ground state.", "The gap in r²SCAN+rVV10 is typically 20 to 30% too narrow, by our tests."], "structure": {"cell": {"a": 7.606, "b": 4.347, "c": 9.101}, "sites": [["La", "4c", 0.2416, 0.25, 0.1312], ["Se", "4c", 0.0411, 0.25, 0.8282], ["Cl", "4c", 0.1345, 0.25, 0.44]], "relaxed_in": "r²SCAN+rVV10", "starting_structure": "a calculated one from the Materials Project"}, "values": {"infrared_active_lines": 12, "strongest_line_cm-1": 128, "its_intensity_km_per_mol": 242, "total_intensity_km_per_mol": 872, "highest_polar_longitudinal_frequency_cm-1": 261, "lines": [{"frequency_cm-1": 64, "symmetry": "Au", "relative_intensity": null, "raman_active": false, "kinetic_energy": "La 79%"}, {"frequency_cm-1": 72, "symmetry": "Ag", "relative_intensity": null, "raman_active": true, "kinetic_energy": "La 92%"}, {"frequency_cm-1": 73, "symmetry": "B1g", "relative_intensity": null, "raman_active": true, "kinetic_energy": "La 87%"}, {"frequency_cm-1": 80, "symmetry": "B3g", "relative_intensity": null, "raman_active": true, "kinetic_energy": "La 94%"}, {"frequency_cm-1": 87, "symmetry": "Ag", "relative_intensity": null, "raman_active": true, "kinetic_energy": "La 68%, Se 26%"}, {"frequency_cm-1": 94, "symmetry": "B1u (∥ c)", "relative_intensity": 9, "raman_active": false, "kinetic_energy": "La 60%, Se 26%"}, {"frequency_cm-1": 95, "symmetry": "B3u (∥ a)", "relative_intensity": 19, "raman_active": false, "kinetic_energy": "Se 70%, La 27%", "motion": "stretches La–Se"}, {"frequency_cm-1": 119, "symmetry": "Au", "relative_intensity": null, "raman_active": false, "kinetic_energy": "Se 88%", "motion": "stretches La–Se"}, {"frequency_cm-1": 120, "symmetry": "B3u (∥ a)", "relative_intensity": 64, "raman_active": false, "kinetic_energy": "Se 44%, La 41%, Cl 15%", "motion": "stretches La–Se"}, {"frequency_cm-1": 121, "symmetry": "Ag", "relative_intensity": null, "raman_active": true, "kinetic_energy": "Se 80%", "motion": "stretches La–Se"}, {"frequency_cm-1": 122, "symmetry": "B2g", "relative_intensity": null, "raman_active": true, "kinetic_energy": "La 74%, Se 24%", "motion": "stretches La–Se"}, {"frequency_cm-1": 123, "symmetry": "B1g", "relative_intensity": null, "raman_active": true, "kinetic_energy": "Se 85%", "motion": "stretches La–Se"}, {"frequency_cm-1": 127, "symmetry": "Ag", "relative_intensity": null, "raman_active": true, "kinetic_energy": "Se 80%, La 19%", "motion": "stretches La–Se"}, {"frequency_cm-1": 128, "symmetry": "B2u (∥ b)", "relative_intensity": 100, "raman_active": false, "kinetic_energy": "Se 62%, La 38%", "motion": "stretches La–Se"}, {"frequency_cm-1": 128, "symmetry": "B1u (∥ c)", "relative_intensity": 55, "raman_active": false, "kinetic_energy": "Se 57%, La 42%", "motion": "stretches La–Se"}, {"frequency_cm-1": 129, "symmetry": "B3g", "relative_intensity": null, "raman_active": true, "kinetic_energy": "Se 98%", "motion": "stretches La–Se"}, {"frequency_cm-1": 133, "symmetry": "B2g", "relative_intensity": null, "raman_active": true, "kinetic_energy": "Se 82%", "motion": "stretches La–Se"}, {"frequency_cm-1": 138, "symmetry": "B2g", "relative_intensity": null, "raman_active": true, "kinetic_energy": "Se 50%, La 49%"}, {"frequency_cm-1": 143, "symmetry": "B1u (∥ c)", "relative_intensity": 6, "raman_active": false, "kinetic_energy": "Se 36%, La 33%, Cl 31%", "motion": "stretches La–Se"}, {"frequency_cm-1": 145, "symmetry": "B3u (∥ a)", "relative_intensity": 22, "raman_active": false, "kinetic_energy": "La 62%, Se 34%"}, {"frequency_cm-1": 159, "symmetry": "B2g", "relative_intensity": null, "raman_active": true, "kinetic_energy": "La 63%, Se 32%"}, {"frequency_cm-1": 179, "symmetry": "B3u (∥ a)", "relative_intensity": 9, "raman_active": false, "kinetic_energy": "Cl 79%", "motion": "stretches La–Cl"}, {"frequency_cm-1": 180, "symmetry": "Au", "relative_intensity": null, "raman_active": false, "kinetic_energy": "Cl 90%", "motion": "stretches La–Cl"}, {"frequency_cm-1": 184, "symmetry": "B2u (∥ b)", "relative_intensity": 24, "raman_active": false, "kinetic_energy": "Cl 86%", "motion": "stretches La–Cl"}, {"frequency_cm-1": 191, "symmetry": "B1u (∥ c)", "relative_intensity": 0, "raman_active": false, "kinetic_energy": "Cl 56%, Se 43%"}, {"frequency_cm-1": 195, "symmetry": "B2g", "relative_intensity": null, "raman_active": true, "kinetic_energy": "Cl 92%", "motion": "stretches La–Cl"}, {"frequency_cm-1": 197, "symmetry": "Ag", "relative_intensity": null, "raman_active": true, "kinetic_energy": "Cl 83%", "motion": "stretches La–Cl"}, {"frequency_cm-1": 220, "symmetry": "B1u (∥ c)", "relative_intensity": 48, "raman_active": false, "kinetic_energy": "Cl 85%", "motion": "stretches La–Cl"}, {"frequency_cm-1": 229, "symmetry": "B3g", "relative_intensity": null, "raman_active": true, "kinetic_energy": "Cl 97%", "motion": "stretches La–Cl"}, {"frequency_cm-1": 229, "symmetry": "B1g", "relative_intensity": null, "raman_active": true, "kinetic_energy": "Cl 93%", "motion": "stretches La–Cl"}, {"frequency_cm-1": 233, "symmetry": "B3u (∥ a)", "relative_intensity": 4, "raman_active": false, "kinetic_energy": "Cl 85%", "motion": "stretches La–Cl"}, {"frequency_cm-1": 235, "symmetry": "Ag", "relative_intensity": null, "raman_active": true, "kinetic_energy": "Cl 93%", "motion": "stretches La–Cl"}, {"frequency_cm-1": 240, "symmetry": "B2g", "relative_intensity": null, "raman_active": true, "kinetic_energy": "Cl 89%", "motion": "stretches La–Cl"}]}, "ground_state": {"method": "r²SCAN+rVV10", "program": "dft", "energy_above_hull_meV_per_atom": 0, "magnetic_order": "none"}, "notes_on_the_results": {"notes": ["The Born charges, as means over directions and each element's atoms, are 4.24 for La, −2.57 for Se and −1.68 for Cl. A line's dipole needn't follow from the mean Born charges, since their principal values run from −2.89 to −2.01 for Se and from −2.13 to −1.40 for Cl."]}, "run_times": {"this_property": ["r²SCAN+rVV10 finite-difference Γ-point phonons with their ground state (12 atoms, 54 k-points): 60 s on 16 vCPUs (AMD EPYC).", "r²SCAN DFPT permittivity and Born charges with their ground state (12 atoms, 54 k-points, further k-points of its own for the field's response): 36 s on 16 vCPUs (AMD EPYC).", "Together these used 26 vCPU-minutes."]}}